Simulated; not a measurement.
{"guest": "Ag", "face": "RuAl(110)", "about": "Ag in place of Ru, from the face inwards. That bears on whether it gathers at the face of a growing film of RuAl, or is buried in it. The face was cut from the crystal with a = 2.99 Å, with Al and Ru outermost. In r²SCAN+rVV10 a thinner clean slab has a lower magnetic state, which isn't used.", "method": "Plane-wave PAW DFT in VASP 6.6.1, with its usual datasets at 450 eV. rev-vdW-DF2 made the structures, from the proposals of the learned potential PET-MAD. RPBE, BEEF-vdW and r²SCAN+rVV10 are single points on those, with all lengths scaled to each one's own lattice. The face is an ideal one, in a small cell with no other defect, and energies are electronic unless they say otherwise. The slab is Al36Ru36, 10.6 Å thick with its lowest 24 atoms held, in a cell of 0.76 nm² by 24.1 Å. Its k-mesh is 3×3 for structures and 4×4 shifted for energies, which are extrapolated from a Gaussian smearing of 0.2 eV, and have a dipole correction. The slab's runs have no spin, and each state was tested for a magnet from one start in rev-vdW-DF2. Against rev-vdW-DF2's, lengths are +1.0% in RPBE, +0.6% in BEEF-vdW, -0.4% in r²SCAN+rVV10. The guest is counted from solid Ag, and the atom that it replaces from solid Ru, which needn't be in equilibrium with this compound.", "search": "One Ru atom was replaced in each of 3 of its planes. At each site, PET-MAD relaxed 32 starts up to 1.5 Å off the site, and DFT the lowest one or two that stayed within 2.4 Å of it and left the other atoms on theirs. Any structure in which whole planes of the film had slid was set aside, even if lower, since these values are for the unfaulted film. The guest may be lower between the atoms, on top of the face, or where a neighbour has filled the site, none of which is sought here, and nor is any barrier.", "known_errors": ["Our check against measurements, mostly quoted ones, had only lone atoms in pure metals, with no halogen and only two on a lattice site. It added the interstitials' zero-point energies. For the deepest H's energy against the enthalpy of solution in the bulk, in 14 cases (H), rev-vdW-DF2 was off by a mean 0.11 eV (24% of their mean size), and by 21% in the changes between them, which met our mark. The first figure is 42% in RPBE, 52% in BEEF-vdW and 23% in r²SCAN+rVV10. For the face's state against the deepest, beside the enthalpy of segregation, in 15 cases (C, S, Si and H), rev-vdW-DF2 was off by a mean 0.29 eV (23% of their mean size), and by 56% in the changes between them, which missed our mark. The first figure is 25% in RPBE, 25% in BEEF-vdW and 30% in r²SCAN+rVV10. Those on a lattice site were off by 0.70 eV (50%) and 0.75 eV (79%), against measurements that we had marked beforehand as weak.", "In random samples, the differences between a case's states and tops moved by a mean 0.01 eV (1% of their mean size) and at most 0.10 eV, in 174 cases, with two more k-points each way in rev-vdW-DF2. Lone atoms' formation energies then moved by a mean 0.01 eV (1% of their mean size) and at most 0.14 eV, in 171 cases. The Bader charges' grid wasn't tested.", "Our DFT code, a second code with its own datasets, differed on the energies between states and tops by a mean 0.02 eV (1% of their mean size) and at most 0.14 eV, in 122 cases, and in r²SCAN+rVV10 by a mean 0.02 eV (1% of their mean size) and at most 0.15 eV, in 122 cases. It didn't repeat the formation energies.", "On lattice sites, a larger slab moved those differences in rev-vdW-DF2 by a mean 0.11 eV (13% of their mean size) and at most 0.53 eV, in 18 cases, and the formation energies by a mean 0.09 eV (5% of their mean size) and at most 0.59 eV, in 20 cases.", "Between the atoms, a larger slab moved those differences in rev-vdW-DF2 by a mean 0.08 eV (4% of their mean size) and at most 0.37 eV, in 9 cases, and the formation energies by a mean 0.05 eV (4% of their mean size) and at most 0.20 eV, in 9 cases.", "With three times the starts, on the same potential, 1 of 119 states and 1 of 15 tops were new or over 0.05 eV lower."], "sites": [{"site_under_the_outermost_atoms_Å": 0.0, "the_guest_lies": "in the site", "formation_energy_eV": {"rev-vdW-DF2": -0.48, "RPBE": -0.36, "BEEF-vdW": -0.26, "r²SCAN+rVV10": -0.4, "range": "0.22 eV, 59% of their mean size", "signs": "agree"}, "energy_over_that_at_4.2_Å_eV": {"rev-vdW-DF2": -1.1, "RPBE": -1.11, "BEEF-vdW": -1.11, "r²SCAN+rVV10": -1.07, "range": "0.04 eV, 4% of their mean size", "signs": "agree"}, "in_rev-vdW-DF2": {"move_off_the_site_Å": 0.21, "height_over_the_clean_face's_outermost_atoms_Å": 0.19, "nearest_neighbours_Å": {"Al": [2.67, 2.67, 2.7, 2.7, 2.79, 2.79], "Ru": [2.99, 2.99, 3.09, 3.09]}, "bader_charge_e": -0.78, "largest_move_of_a_film_atom_Å": 0.11, "it_and_its_neighbours_Å": "Ag 0.00 0.00 0.19; Al -1.50 -2.20 0.00; Al 1.50 2.20 0.00; Al -2.59 0.75 0.00; Al 2.59 -0.75 0.00; Al -0.52 1.45 -2.14; Al 0.52 -1.45 -2.14; Ru -1.00 2.81 -0.01; Ru 1.01 -2.81 -0.01; Ru -1.99 -0.70 -2.07; Ru 1.99 0.70 -2.07"}}, {"site_under_the_outermost_atoms_Å": 2.1, "the_guest_lies": "in the site", "formation_energy_eV": {"rev-vdW-DF2": 0.48, "RPBE": 0.65, "BEEF-vdW": 0.76, "r²SCAN+rVV10": 0.63, "range": "0.28 eV, 44% of their mean size", "signs": "agree"}, "energy_over_that_at_4.2_Å_eV": {"rev-vdW-DF2": -0.14, "RPBE": -0.09, "BEEF-vdW": -0.09, "r²SCAN+rVV10": -0.03, "range": "0.11 eV, of values near zero", "signs": "too near zero to tell"}, "in_rev-vdW-DF2": {"move_off_the_site_Å": 0.01, "height_over_the_clean_face's_outermost_atoms_Å": -2.1, "nearest_neighbours_Å": {"Al": [2.66, 2.66, 2.68, 2.68, 2.69, 2.69, 2.75, 2.75], "Ru": [2.91, 2.91, 2.95, 2.95, 2.97, 2.97]}, "bader_charge_e": -0.91, "largest_move_of_a_film_atom_Å": 0.17, "it_and_its_neighbours_Å": "Ag 0.00 0.00 -2.10; Al 1.52 2.18 -2.10; Al -1.52 -2.18 -2.10; Al -2.58 0.74 -2.11; Al 2.58 -0.74 -2.11; Al -0.52 1.46 -4.29; Al 0.52 -1.46 -4.29; Al 0.51 -1.50 0.15; Al -0.51 1.50 0.15; Ru -1.95 -0.67 -0.04; Ru 1.95 0.67 -0.04; Ru 0.99 -2.78 -2.10; Ru -0.99 2.78 -2.10; Ru 1.98 0.70 -4.21; Ru -1.98 -0.70 -4.21"}}, {"site_under_the_outermost_atoms_Å": 4.2, "the_guest_lies": "in the site", "formation_energy_eV": {"rev-vdW-DF2": 0.62, "RPBE": 0.74, "BEEF-vdW": 0.85, "r²SCAN+rVV10": 0.67, "range": "0.23 eV, 32% of their mean size", "signs": "agree"}, "in_rev-vdW-DF2": {"move_off_the_site_Å": 0.02, "height_over_the_clean_face's_outermost_atoms_Å": -4.2, "nearest_neighbours_Å": {"Al": [2.67, 2.67, 2.69, 2.69, 2.69, 2.69, 2.69, 2.7], "Ru": [2.94, 2.94, 2.96, 2.96, 2.97, 2.97]}, "bader_charge_e": -1.02, "largest_move_of_a_film_atom_Å": 0.14, "it_and_its_neighbours_Å": "Ag 0.00 0.00 -4.20; Al 1.53 2.19 -4.20; Al -1.53 -2.19 -4.20; Al 0.51 -1.45 -6.40; Al -0.51 1.45 -6.40; Al -2.59 0.74 -4.21; Al 2.59 -0.74 -4.21; Al -0.52 1.47 -2.00; Al 0.52 -1.47 -2.00; Ru -1.96 -0.69 -2.13; Ru 1.96 0.69 -2.13; Ru 0.99 -2.79 -4.20; Ru -0.99 2.79 -4.20; Ru 1.97 0.70 -6.31; Ru -1.97 -0.70 -6.31"}}], "run_times": ["rev-vdW-DF2 single points on a crystal at several volumes in VASP, 3 runs (1 to 2 atoms): 347 to 379 s each on 16 vCPUs (AMD EPYC).", "RPBE single points on a crystal at several volumes in VASP, 3 runs (1 to 2 atoms): 27 to 45 s each on 16 vCPUs (AMD EPYC).", "BEEF-vdW single points on a crystal at several volumes in VASP, 3 runs (1 to 2 atoms): 378 to 414 s each on 16 vCPUs (AMD EPYC).", "r²SCAN+rVV10 single points on a crystal at several volumes in VASP, 3 runs (1 to 2 atoms): 96 to 132 s each on 16 vCPUs (AMD EPYC).", "a search with the learned potential PET-MAD, 4 runs (72 atoms): 34 to 57 s each on 16 vCPUs (AMD EPYC).", "rev-vdW-DF2 relaxation of a slab in VASP, with the learned potential PET-MAD choosing the steps, 5 runs (72 atoms): 670 to 1,353 s each on 16 vCPUs (AMD EPYC, Intel Xeon).", "rev-vdW-DF2 single point on a slab in VASP, with Bader's charges by critic2, 4 runs (72 atoms): 677 to 1,013 s each on 16 vCPUs (AMD EPYC, Intel Xeon).", "RPBE, BEEF-vdW and r²SCAN+rVV10 single points on a slab in VASP, 4 runs (72 atoms): 2,503 to 6,006 s each on 16 vCPUs (AMD EPYC, Intel Xeon).", "rev-vdW-DF2 test for spin in VASP, 4 runs (72 atoms): 2,086 to 11,662 s each on 16 vCPUs (AMD EPYC, Intel Xeon)."]}